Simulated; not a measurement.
{"formula": "FeClF", "space_group": "P4_2/mmc", "property": "effective masses", "method": {"name": "r²SCAN+U without spin–orbit coupling or phonons, as the bare bands' conductivity masses, averaged over each edge's carriers at 300 K", "program": "The DFT code and BoltzTraP2 26.3.1"}, "notes": ["A carrier's mass is the harmonic mean over directions.", "The distance to the next band is the least at one k-point, among the states within 0.1 eV of the edge.", "The moments are held in their order, which a real crystal may have lost at 300 K. Another order, even of nearly the same energy, can halve or double a heavy mass.", "Values are capped at 50 mₑ. A heavier mass is only rough, and the interpolation's noise can make it far too light.", "The magnetic cell is 4 times as large as the crystal's primitive cell. That folds the bands, so the next band can be the same one, brought from another wavevector.", "These masses can depend strongly on the U, and with the same U two codes differed by a quarter in one of our tests. Real carriers in such a crystal may hop as small polarons, which are left out.", "The remaining notes are on the crystal's structure and ground state.", "In our tests on five chlorides and bromides, the gap in r²SCAN with a U was up to 1.5 eV too narrow. We have tested no fluoride, whose gap may be several eV too narrow.", "r²SCAN+U can choose the wrong magnetic order, or give one to a crystal that really has none."], "caution": "Some of these results are doubtful; see the notes after them.", "values": {"electron_mass_mₑ": 12, "electron_masses_by_direction_mₑ": {"in the ab plane": 11, "along c": 14}, "electron_density_of_states_mass_mₑ": 18, "effective_density_of_conduction_states_at_300_K_per_cm3": 1.9e+21, "distance_to_the_next_conduction_band_of_its_spin_eV": 0.0, "hole_mass_mₑ": 19, "hole_masses_by_direction_mₑ": {"in the ab plane": 14, "along c": "over 50"}, "hole_density_of_states_mass_mₑ": 20, "effective_density_of_valence_states_at_300_K_per_cm3": 2.3e+21, "distance_to_the_next_valence_band_of_its_spin_eV": 0.0}, "structure": {"cell": {"a": 3.857, "c": 6.851}, "sites": [["Fe", "2c", 0, 0.5, 0], ["Cl", "2e", 0, 0, 0.25], ["F", "2b", 0.5, 0.5, 0]], "relaxed_in": "r²SCAN+U (U = 2.5 eV on Fe)", "starting_structure": "a guess, made by putting other elements into another crystal's structure, and relaxing or resizing it with learned potentials"}, "ground_state": {"method": "r²SCAN+U", "program": "dft", "energy_above_hull_meV_per_atom": 0, "magnetic_order": "antiferromagnetic"}, "notes_on_the_results": {"notes": ["Holes: 14.3 mₑ in the ab plane and 66 along c, with a harmonic mean of 19.4. Their density-of-states mass, with all bands and valleys, is 20.2 mₑ. Two bands of one spin meet at the edge, to within 5 meV."], "on_the_method": {"known_error": "We have no test on magnets or on bands as narrow as its electrons' and holes', whose masses depend strongly on the functional and the U, and whose real carriers often hop as small polarons."}}, "run_times": {"this_property": ["r²SCAN+U single point with band energies, 6 runs (24 atoms, 5×5×5 k-mesh, spin-polarised): from 10 s (bands at 17 k-points) to 47 s (bands at 320 k-points) on 16 vCPUs, summing to 2.9 min.", "BoltzTraP2, band interpolation and Boltzmann transport (24 atoms, 32 bands, 131 irreducible k-points): 8 s on 4 vCPUs (Intel Xeon).", "Together these used 47 vCPU-minutes."]}}